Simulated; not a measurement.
{"formula": "Bi4CdS7", "space_group": "Cm", "property": "refractive index and optical absorption", "method": {"name": "r²SCAN+rVV10 by independent particles, moved to HSE06's gap, without excitons, local fields, phonons or spin–orbit coupling", "program": "dft", "known_error": "In our test on PbTe, whose gap spin–orbit coupling nearly closes, this method falsely made it a solar cell of 28% efficiency."}, "notes": ["If p, d or f levels of Bi form a band edge, spin–orbit coupling mixes them, which can shrink the spread between polarisations.", "The onsets share the error of HSE06's gap. In our tests on 56 compounds of Tl, Pb or Bi, HSE06 without spin–orbit coupling missed the measured gap by 0.5 eV on average, and was usually too wide.", "Coordinates of k are in the reciprocal axes of the conventional cell.", "The remaining notes are on the crystal's structure and ground state.", "Without spin–orbit coupling, the gap in r²SCAN+rVV10 of a compound of Pb, Bi or Po can be far wider than the real one, as it is in PbTe and Bi₂Te₃.", "With spin–orbit coupling a gap in r²SCAN+rVV10 is usually too narrow, so it needn't be nearer the real one than the gap without."], "caution": "Some of these results are doubtful; see the notes after them.", "structure": {"cell": {"a": 13.098, "b": 3.982, "c": 11.919, "beta": 105.36}, "sites": [["Bi", "2a", 0, 0, 0], ["Bi", "2a", 0.1424, 0, 0.4301], ["Bi", "2a", 0.3084, 0, 0.1533], ["Bi", "2a", 0.6599, 0, 0.7474], ["Cd", "2a", 0.894, 0, 0.5678], ["S", "2a", 0.0261, 0, 0.7715], ["S", "2a", 0.2746, 0, 0.6399], ["S", "2a", 0.3455, 0, 0.9448], ["S", "2a", 0.531, 0, 0.5316], ["S", "2a", 0.6598, 0, 0.0376], ["S", "2a", 0.7612, 0, 0.3671], ["S", "2a", 0.9605, 0, 0.2133]], "relaxed_in": "r²SCAN+rVV10", "starting_structure": "a calculated one from the Alexandria database"}, "values": {"refractive_index_at_long_wavelengths": 3.36, "electronic_permittivity": 11.3, "refractive_index_at_589_nm": 4.18, "refractive_index_at_589_nm_by_polarisation": {"nearly perpendicular to the ab plane": 3.83, "at 7° from a": 4.13, "along b": 4.54}, "birefringence_at_long_wavelengths": 0.336, "birefringence_at_589_nm": 0.717, "abbe_number": null, "onset_of_direct_absorption_at_1_per_μm_eV": 2.0, "onset_above_band_gap_eV": 0.29, "onset_of_direct_absorption_at_10_per_μm_eV": 2.38, "direct_absorption_at_589_nm_per_μm": 1.9, "efficiency_of_an_ideal_solar_cell_0.5_μm_thick_by_direct_absorption_percent": 22.6}, "ground_state": {"method": "r²SCAN+rVV10", "program": "dft", "energy_above_hull_meV_per_atom": 15, "magnetic_order": "none"}, "notes_on_the_results": {"notes": ["Spin–orbit coupling takes much of HSE06's gap, so this spectrum, which lacks it, may be far from the real one.", "Every transition is moved up by 0.31 eV, which makes the least direct gap 1.74 eV, as in HSE06. The band gap in HSE06 is 1.71 eV, and without phonons nothing is absorbed between the two.", "The transition across r²SCAN+rVV10's least direct gap, at the zone-boundary point k = (1, 0, −0.5), is allowed: its Kane energy 2|p|²/m is 1.01 eV, as a mean over polarisations.", "Some polarisation reaches 1 per μm at 1.76 eV, and at 2.10 eV all of them do, a spread of 0.34 eV. The first polarisation lies at 6° from a and the last nearly perpendicular to the ab plane, 80° apart. In between, the strongest absorption falls back to 1.9 per μm, at 2.05 eV.", "Up to 9 eV, the mean ε₂, smoothed by 0.1 eV, has a peak of 22 at 3.7 eV.", "Light of 589 nm lies above the direct gap, so the index there is the real part of a complex one, which we haven't tested and which can change fast with the wavelength. The mean index rises by 0.5318 from 656 to 486 nm, for an Abbe number of 6.0, which doesn't count, since the crystal absorbs at or near those wavelengths.", "Sunlight (AM1.5G) offers 22.2 mA/cm² above the band gap of 1.71 eV, of which a film 500 nm thick on a mirror, with no reflection at its front, absorbs 17.5. With only the radiative loss of a perfect absorber with that gap, a film's efficiency would be 22.6%.", "Spin–orbit coupling, which is left out, narrows the least direct gap by 0.79 eV, and may move the onsets by as much. The absorption at 589 nm could then be much stronger. A solar cell's efficiency could be far from this one."]}, "run_times": {"this_property": ["HSE06 single point with band energies (12 atoms, 81 k-points, bands at 10 k-points): 36 s on 16 vCPUs (AMD EPYC).", "r²SCAN+rVV10 single point with independent-particle optics (12 atoms, 80 k-points, 40-point k-mesh for the optics, 116 bands, k·p interpolation between the k-points): 85 s on 4 vCPUs (Intel Xeon).", "r²SCAN+rVV10 single point with independent-particle optics (12 atoms, 80 k-points, 1 k-point for the optics, 19 empty bands): 78 s on 4 vCPUs (Intel Xeon).", "Together these used 20 vCPU-minutes."]}}